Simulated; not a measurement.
{"formula": "BiMnSbO6", "space_group": "P-31c", "property": "phonon spectrum", "method": {"name": "harmonic phonons by finite displacements in r²SCAN+U", "program": "The DFT code for the forces and phonopy 4.13 for the interpolation, with our own scripts for the force constants and sums", "known_error": "In our tests of r²SCAN on magnetic insulators, mostly with a U, the highest optical frequency at Γ, without any longitudinal shift, was typically 1% from the measured one and at worst 35% (17 crystals), and the entropy, which lacks the spins' part, up to 22% too low (4)."}, "notes": ["The force constants are from frozen waves at 6 distinct wavevectors, on a superlattice that is at least 10 Å across. One 10.5 Å across wasn't run, since it might have passed our limits on one calculation's memory, time or number of runs.", "Its magnetic state has less symmetry than its space group, as has any distortion that comes with it, which can split modes, and where it makes two kinds of one named point, the softer is listed.", "The LO–TO splitting is from Born charges and ε∞ found by perturbation theory with PBEsol+U, on the crystal as relaxed in PBEsol+U, with a U of 3.9 eV on Mn, so the longitudinal modes and the highest frequency are less sure than the rest.", "The sums over the modes are given whether or not the crystal survives to each temperature, and leave out anharmonicity, thermal expansion and the spins' part.", "An instability between the calculated wavevectors could be missed, as could a weak one to a uniform strain.", "The Debye temperature is that of a Debye spectrum with the same mean frequency, and can lie far from the usual one, which rests on the sound waves.", "The dispersion's lines are in the reciprocal axes of the conventional cell, and run from Γ up to the wave that doubles the primitive cell. A point with * is interpolated, which is least sure for the lowest branches, and can make a real mode imaginary. At ζ = 0 the longitudinal modes have their shift for that direction. The moments make some equivalent directions unlike. Each line is only one of those, and its indices don't say which.", "The vibrations are calculated without spin–orbit coupling, which can shift them with such heavy atoms.", "The remaining notes are on the crystal's structure and ground state.", "In our tests on oxides, the gap in r²SCAN with a U missed measured ones by 0.5 eV on average, and was about as often too wide as too narrow.", "With spin–orbit coupling a gap in r²SCAN+U is usually too narrow, so it needn't be nearer the real one than the gap without.", "r²SCAN+U can choose the wrong magnetic order, or give one to a crystal that really has none."], "caution": "The crystal's structure or ground state is in some doubt; see the notes after the results.", "values": {"has_imaginary_modes": false, "highest_frequency_cm-1": 696, "optical_frequencies_at_gamma_cm-1": [75, 75, 101, 101, 106, 108, 108, 133, 147, 175, 189, 207, 207, 234, 239, 239, 303, 307, 307, 315, 321, 321, 345, 363, 363, 382, 383, 450, 450, 479, 480, 486, 486, 514, 514, 515, 520, 520, 555, 556, 556, 570, 616, 617, 620, 620, 658, 658, 664, 671, 690], "frequencies_at_zone_boundary_cm-1": {"M": [45, 69, 76, 78, 87, 89, 91, 92, 124, 132, 138, 160, 207, 209, 221, 226, 229, 242, 262, 276, 281, 293, 293, 297, 305, 312, 360, 372, 378, 380, 472, 475, 483, 494, 495, 507, 510, 520, 529, 536, 538, 549, 565, 582, 593, 609, 615, 622, 629, 636, 671, 674, 680, 680], "A": [51, 51, 51, 51, 81, 81, 106, 106, 106, 106, 164, 164, 184, 184, 223, 223, 223, 223, 285, 285, 315, 315, 315, 315, 336, 336, 374, 374, 374, 374, 465, 465, 465, 465, 501, 501, 501, 501, 533, 533, 533, 533, 559, 559, 617, 617, 643, 643, 643, 643, 666, 666, 686, 686], "L": [72, 72, 76, 76, 82, 82, 94, 94, 132, 132, 145, 145, 209, 209, 216, 216, 244, 244, 281, 281, 288, 288, 291, 291, 304, 304, 371, 371, 377, 377, 478, 478, 494, 494, 497, 497, 506, 506, 535, 535, 548, 548, 570, 570, 583, 583, 631, 631, 639, 639, 671, 671, 677, 677]}, "dispersion_cm-1": {"(ζ, 0, 0)": {"ζ = 0": [0, 0, 0, 75, 75, 101, 101, 106, 108, 133, 135, 147, 175, 189, 207, 209, 234, 239, 239, 303, 307, 315, 321, 321, 321, 345, 363, 369, 382, 383, 450, 473, 480, 486, 486, 506, 514, 515, 519, 520, 555, 556, 556, 570, 590, 616, 617, 620, 658, 658, 662, 664, 671, 690], "ζ = 1/4*": [41, 57, 69, 80, 93, 99, 103, 105, 114, 123, 149, 157, 173, 178, 213, 218, 220, 242, 265, 292, 293, 307, 309, 317, 317, 335, 360, 364, 376, 381, 466, 473, 475, 486, 494, 507, 512, 520, 523, 527, 541, 550, 559, 575, 594, 604, 626, 630, 644, 644, 670, 672, 674, 681], "ζ = 1/2": [45, 69, 76, 78, 87, 89, 91, 92, 124, 132, 138, 160, 207, 209, 221, 226, 229, 242, 262, 276, 281, 293, 293, 297, 305, 312, 360, 372, 378, 380, 472, 475, 483, 494, 495, 507, 510, 520, 529, 536, 538, 549, 565, 582, 593, 609, 615, 622, 629, 636, 671, 674, 680, 680]}, "(ζ, ζ, 0)": {"ζ = 0": [0, 0, 0, 75, 75, 101, 101, 106, 108, 133, 135, 147, 175, 189, 207, 209, 234, 239, 239, 303, 307, 315, 321, 321, 321, 345, 363, 369, 382, 383, 450, 473, 480, 486, 486, 506, 514, 515, 519, 520, 555, 556, 556, 570, 590, 616, 617, 620, 658, 658, 662, 664, 671, 690], "ζ = 1/3*": [74, 74, 76, 79, 79, 84, 117, 117, 144, 144, 147, 149, 196, 196, 203, 206, 242, 242, 270, 270, 288, 288, 300, 307, 307, 332, 351, 351, 377, 388, 467, 483, 483, 489, 497, 498, 507, 513, 534, 543, 543, 564, 564, 573, 573, 580, 632, 632, 639, 639, 667, 676, 676, 680], "ζ = 1/2": [45, 69, 76, 78, 87, 89, 91, 92, 124, 132, 138, 160, 207, 209, 221, 226, 229, 242, 262, 276, 281, 293, 293, 297, 305, 312, 360, 372, 378, 380, 472, 475, 483, 494, 495, 507, 510, 520, 529, 536, 538, 549, 565, 582, 593, 609, 615, 622, 629, 636, 671, 674, 680, 680]}, "(0, 0, ζ)": {"ζ = 0": [0, 0, 0, 75, 75, 101, 101, 108, 108, 133, 147, 155, 182, 189, 207, 207, 239, 239, 279, 303, 307, 307, 315, 321, 321, 345, 363, 363, 382, 383, 450, 450, 479, 480, 486, 486, 514, 514, 519, 520, 555, 556, 556, 563, 616, 617, 620, 620, 656, 658, 658, 664, 671, 690], "ζ = 1/4*": [27, 27, 43, 68, 68, 103, 103, 108, 108, 113, 158, 159, 182, 188, 211, 212, 234, 234, 281, 294, 309, 310, 319, 320, 325, 343, 366, 366, 380, 380, 455, 455, 474, 474, 491, 491, 510, 510, 524, 524, 547, 547, 556, 562, 616, 617, 628, 628, 654, 654, 663, 665, 675, 691], "ζ = 1/2": [51, 51, 51, 51, 81, 81, 106, 106, 106, 106, 164, 164, 184, 184, 223, 223, 223, 223, 285, 285, 315, 315, 315, 315, 336, 336, 374, 374, 374, 374, 465, 465, 465, 465, 501, 501, 501, 501, 533, 533, 533, 533, 559, 559, 617, 617, 643, 643, 643, 643, 666, 666, 686, 686]}}, "density_of_states": {"bin_width_cm-1": 40, "percent_of_modes": [0, 7, 8, 6, 4, 6, 4, 10, 3, 6, 0, 4, 10, 8, 5, 7, 8, 1]}, "mean_frequency_cm-1": 371, "mean_frequency_by_element_cm-1": {"Bi": 90, "Mn": 345, "Sb": 234, "O": 445}, "debye_temperature_of_the_mean_frequency_K": 711, "widest_gap_cm-1": 59, "branch_groups": [{"branches": 30, "range_cm-1": [0, 391], "kinetic_energy_percent": {"O": 49, "Bi": 20, "Sb": 18, "Mn": 14}}, {"branches": 24, "range_cm-1": [450, 696], "kinetic_energy_percent": {"O": 89}}], "zero_point_energy_meV_per_atom": 68.9, "vibrational_free_energy_meV_per_atom": {"50 K": 69, "100 K": 67, "200 K": 58, "298 K": 41, "600 K": -44, "1000 K": -212}, "vibrational_entropy_J_per_K_mol_atoms": {"50 K": 1.6, "100 K": 5.2, "200 K": 12.6, "298 K": 19.3, "600 K": 34.1, "1000 K": 46.2}, "isochoric_heat_capacity_J_per_K_mol_atoms": {"50 K": 3.2, "100 K": 7.4, "200 K": 14.5, "298 K": 18.6, "600 K": 23.0, "1000 K": 24.2}, "isochoric_specific_heat_at_298_K_J_per_g_K": 0.348, "mean_on_site_force_constant_N_per_m": {"Bi": 130, "Mn": 465, "Sb": 574, "O": 214}, "rms_displacement_along_one_axis_at_298_K_Å": {"Bi": 0.077, "Mn": 0.061, "Sb": 0.06, "O": 0.082}, "rms_displacement_along_one_axis_at_0_K_Å": {"Bi": 0.032, "Mn": 0.035, "Sb": 0.03, "O": 0.055}, "rms_displacement_by_axis_at_298_K_Å": {"Bi": {"c": 0.074, "perpendicular to c": 0.078}, "Mn": {"c": 0.069, "perpendicular to c": 0.056}, "Sb": {"c": 0.07, "perpendicular to c": 0.055}, "O": {"c": 0.087, "perpendicular to c": 0.079}}}, "structure": {"cell": {"a": 5.138, "c": 9.971}, "sites": [["Bi", "2b", 0, 0, 0], ["Mn", "2c", "1/3", "2/3", 0.25], ["Sb", "2d", "2/3", "1/3", 0.25], ["O", "12i", 0.0112, 0.3765, 0.1426]], "relaxed_in": "r²SCAN+U (U = 1.7 eV on Mn)", "starting_structure": "a guess, made by putting other elements into another crystal's structure, and relaxing or resizing it with learned potentials"}, "ground_state": {"method": "r²SCAN+U", "program": "dft", "energy_above_hull_meV_per_atom": 0, "magnetic_order": "antiferromagnetic"}, "notes_on_the_results": {"notes": ["The optical frequencies at Γ are without the shift of the longitudinal modes, which takes none above the highest.", "The zone's boundary is listed only where a wave doubles the cell. The softest mode there has 57% of its kinetic energy on Bi, 26% on Sb and 14% on O. Bi moves furthest.", "The forces are those of its calculated antiferromagnetic order at 0 K.", "The remaining notes are on the crystal's structure and ground state.", "The ground state's band edges weren't searched for again with spin–orbit coupling, so its gap with that may be too wide."]}, "run_times": {"this_property": ["r²SCAN+U single point, 134 runs (spin-polarised): from 36 s (36 atoms, 64 k-points) to 2.5 min (72 atoms, 32 k-points) on 16 vCPUs (AMD EPYC), summing to 3.4 h.", "PBEsol+U single point (36 atoms, 24 k-points, spin-polarised): 29 s on 4 vCPUs (AMD EPYC).", "PBEsol+U single point (36 atoms, 90 k-points, spin-polarised): 23 s on 16 vCPUs (AMD EPYC).", "PBEsol+U relaxation (36 atoms, 24 k-points, spin-polarised, 7 steps): 22 s on 16 vCPUs (AMD EPYC).", "PBEsol+U single point with band energies, 2 runs (36 atoms, 90 k-points, spin-polarised): 28 s (bands at 20 k-points) and 44 s (bands at 75 k-points) on 16 vCPUs (AMD EPYC).", "PBEsol+U DFPT permittivity and Born charges with their ground state (36 atoms, 54 k-points, further k-points of its own for the field's response, spin-polarised): 4.0 min on 16 vCPUs (AMD EPYC).", "phonopy, phonon spectrum and thermal properties from given force constants (18 atoms): 9 s on 4 vCPUs (AMD EPYC).", "phonopy, phonon density of states from given force constants (18 atoms): 5 s on 4 vCPUs (AMD EPYC).", "phonopy, phonon dispersion from given force constants (18 atoms): 2 s on 4 vCPUs (AMD EPYC).", "Together these used 55 vCPU-hours."]}}